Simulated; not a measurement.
{"material": "amorphous Ge₇₉Bi₂₁ oxide", "nominal_atomic_percent": {"Bi": 7.25, "Ge": 27.29, "O": 65.46}, "how_its_cells_were_made": "The learned potential PET-MAD-S 1.6 cooled 6 melts of about 100 atoms (starting temperature 3300 to 3600 K) at 74 to 80 K/ps, with its pressure corrected to DFT's, to 45% of their starting temperature, and then to 300 K in a few ps. VASP, in r²SCAN+rVV10 without spin, then relaxed each glass's atoms and volume at 0 K. Springs kept the hot anions from pairing. So fast a quench leaves more disorder than a real glass has, and the composition may really crystallise or unmix.", "cell": "Number 4 of 6. One cell's values scatter about the glass's.", "atoms_in_the_cell": {"Bi": 6, "Ge": 27, "O": 63}, "structure": {"method": "A learned potential's quench, last relaxed in r²SCAN+rVV10 by our DFT code.", "cubic_cell_side_angstrom": 11.412, "positions_angstrom": {"Bi": [[9.43, 8.62, 11.37], [11.02, 10.47, 3.59], [7.32, 2.92, 3.87], [2.83, 5.13, 0.12], [10.42, 10.47, 8.38], [7.96, 0.47, 11.35]], "Ge": [[11.3, 8.08, 6.15], [6.42, 5.08, 10.65], [3.04, 10.35, 1.08], [9.65, 4.64, 2.03], [7.94, 7.08, 8.77], [9.49, 2.08, 6.3], [8.25, 6.35, 4.01], [4.22, 2.03, 6.73], [1.15, 8.06, 2.13], [11.21, 4.91, 6.23], [11.22, 2.78, 3.99], [1.53, 8.39, 10.52], [2.35, 2.02, 2.23], [2.74, 7.32, 7.85], [5.56, 6.04, 2.16], [7.94, 4.51, 6.82], [7.53, 10.86, 3.25], [4.1, 8.58, 5.57], [9.24, 3.6, 10.71], [4.73, 4.73, 8.03], [6.97, 8.2, 6.08], [0.53, 3.69, 8.96], [1.13, 1.2, 7.02], [5.78, 11.04, 5.73], [2.72, 6.25, 3.82], [4.19, 3.66, 4.06], [5.97, 9.11, 1.35]], "O": [[2.44, 0.56, 1.28], [8.34, 7.65, 5.17], [0.99, 2.05, 8.55], [5.29, 0.69, 7.02], [7.75, 2.74, 6.47], [1.44, 7.29, 0.53], [9.72, 4.99, 0.3], [11.36, 1.86, 5.86], [10.07, 9.05, 6.89], [2.65, 1.51, 6.2], [2.33, 3.53, 1.38], [0.37, 4.26, 4.73], [4.77, 10.36, 0.97], [8.06, 3.98, 2.24], [7.24, 6.57, 10.32], [7.9, 4.91, 5.02], [9.5, 2.21, 4.43], [8.85, 8.45, 9.31], [1.46, 4.34, 10.23], [0.84, 10.95, 7.33], [5.66, 4.89, 0.79], [3.76, 8.64, 7.29], [8.69, 5.74, 7.9], [4.09, 3.1, 8.09], [2.39, 9.84, 10.96], [9.82, 3.89, 6.65], [9.64, 10.68, 11.19], [10.23, 3.7, 9.28], [4.34, 10.24, 5.09], [3.81, 2.18, 3.21], [2.62, 7.34, 9.6], [2.84, 7.61, 4.89], [6.68, 0.46, 4.47], [1.13, 7.65, 7.31], [3.54, 5.83, 7.37], [9.39, 2.06, 0.03], [1.18, 6.58, 3.07], [2.45, 9.25, 2.36], [6.68, 7.64, 7.7], [6.25, 4.9, 7.27], [7.52, 3.78, 10.22], [0.88, 4.74, 7.58], [11.12, 9.02, 2.0], [9.39, 0.73, 7.33], [7.37, 9.55, 0.42], [5.55, 7.66, 5.21], [9.0, 10.14, 3.82], [1.05, 1.67, 3.38], [6.41, 9.54, 3.02], [9.69, 6.1, 3.04], [11.37, 8.75, 9.99], [5.55, 4.52, 3.37], [10.87, 3.48, 2.39], [7.02, 6.71, 2.85], [2.92, 4.72, 4.62], [0.37, 8.87, 4.68], [4.98, 2.99, 5.47], [5.35, 7.53, 1.09], [7.78, 0.71, 2.07], [4.88, 5.03, 9.76], [6.98, 9.93, 6.32], [3.77, 6.17, 2.43], [10.67, 6.48, 5.78]]}}, "density": {"method": "The volume that VASP's r²SCAN+rVV10 gave after the learned potential's quench.", "known_error": "It was 4% from the measured density (root mean square) in 45 oxide glasses and dense films.", "g_per_cm3": 4.72}, "thermal_conductivity": {"method": "Calculated by the harmonic theory of Allen and Feldman, in r²SCAN+rVV10 without spin, by our plane-wave PAW DFT code. That relaxed the cell's atoms again at its volume, to 0.003 eV/Å, and found its force constants by perturbation theory, at 500 eV and Γ. They were interpolated to 4×4×4 wavevectors, with the long-ranged forces of the Born charges. A mode's diffusivity sums its couplings to the others by the heat flux, and we gave that sum's delta function a Gaussian's standard deviation of 1.1 meV, which is four spacings of the lower half of the modes. The modes have Bose–Einstein statistics, and the structure is frozen at every temperature. Anharmonicity, the long free paths of sound waves, any electrons' heat and a film's interfaces are left out.", "known_error": "It usually reads low, and it failed its check on films. For about 55 bulk oxide glasses at room temperature, it gave a median 0.8 of the measured value, and 0.65 to 1.1 for eight in ten. About a quarter of those were measured as diffusivities, which we multiplied by our own heat capacities. For 19 oxide and nitride films the median was 0.8 too, but that range was 0.5 to 1.6, and it predicted the changes between one laboratory's films no better than assuming none. In–Zn and In–Ga–Zn oxides read 0.45 to 0.75, and no oxide of Hf or Zr could be checked. Other temperatures are nearly unchecked, and the cold values can be much lower still, as Si₃N₄'s was at 100 K.", "cautions": ["Some of these results are doubtful; see the notes after them."], "at_300_k_w_per_m_k": 0.519, "along_x_y_and_z_at_300_k_w_per_m_k": [0.52, 0.517, 0.52], "by_temperature_w_per_m_k": {"100 K": 0.328, "150 K": 0.408, "200 K": 0.458, "250 K": 0.493, "300 K": 0.519, "400 K": 0.554, "500 K": 0.575, "600 K": 0.589}, "notes_on_the_results": {"cautions": ["In this cell, some interpolated modes away from Γ are imaginary, and are left out."]}}, "dielectric_response": {"method": "Perturbation theory in r²SCAN+rVV10 by our DFT code, on a shifted 2×2×2 mesh, with the ions' part from the harmonic modes at Γ. One soft mode can dominate that part in a cell.", "known_error": "These weren't themselves checked against measurements. In 356 oxide cells both constants were a median 2% above those of a method in VASP, whose static constant erred by about 25% against measured oxides. That one was 1.6 to 1.8 times too high for five of nine films with much La or Zr, and only 0.4 to 0.6 of the four highest measured constants, those of Nb₂O₅, SrTa₂O₆, LaLuO₃ and a bismuth borate.", "electronic_dielectric_constant": 3.12, "static_dielectric_constant": 8.54, "mean_born_charges_e": {"Bi": 3.69, "Ge": 3.44, "O": -1.82}}, "run_times": ["r²SCAN+rVV10 relaxation, perturbation theory with a field and Allen–Feldman sums in our DFT code (96 atoms): 461 s on 16 vCPUs (AMD EPYC)."]}